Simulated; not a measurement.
{"formula": "Sc11Mg13", "space_group": "Cmmm", "property": "electric field gradients and quadrupole couplings", "method": {"name": "r²SCAN", "program": "dft", "known_error": "In our tests on 74 crystals, none a known magnet or with a U, 83 quadrupole couplings lay typically 10% from the measured ones, but small ones can be far off, and in four salts with nearly degenerate d orbitals Fe's Mössbauer splittings were mostly 1.6 to 3 times too large."}, "notes": ["The gradients are for atoms at rest. Vzz is the tensor's principal value of largest size. A coupling is the size of eQVzz/h, for the isotope's tabulated quadrupole moment Q (Stone, IAEA, INDC(NDS)-0833, 2021). A site's number counts its element's sites in the structure's order.", "The gradients are those of the magnetic state, whose order, uneven filling of the orbitals or slight distortion can give a site a gradient or an asymmetry that the structure's symmetry forbids. Where it makes a site's atoms differ, the largest is given. An NQR line leaves out the hyperfine field of that order, which would split it."], "caution": "Some of these results are doubtful; see the notes after them.", "structure": {"cell": {"a": 14.452, "b": 21.483, "c": 3.592}, "sites": [["Sc", "2a", 0, 0, 0], ["Sc", "4g", 0.2482, 0, 0], ["Sc", "4i", 0, 0.1659, 0], ["Sc", "4i", 0, 0.3305, 0], ["Sc", "8p", 0.2484, 0.3334, 0], ["Mg", "2b", 0.5, 0, 0], ["Mg", "8q", 0.1223, 0.418, 0.5], ["Mg", "8q", 0.1251, 0.0834, 0.5], ["Mg", "8q", 0.1261, 0.2486, 0.5]], "relaxed_in": "r²SCAN", "starting_structure": "a guess, made by putting other elements into another crystal's structure, and relaxing or resizing it with learned potentials"}, "values": {"sites": {"Sc1": {"Vzz_1e21_V_per_m2": -0.36, "asymmetry": 0.63, "Vzz_axis": "along b", "isotope": "45Sc", "quadrupole_coupling_size_MHz": 1.9, "highest_NQR_line_MHz": 0.39}, "Sc2": {"Vzz_1e21_V_per_m2": 1.14, "asymmetry": 0.61, "Vzz_axis": "along a", "isotope": "45Sc", "quadrupole_coupling_size_MHz": 6.05, "highest_NQR_line_MHz": 1.25}, "Sc3": {"Vzz_1e21_V_per_m2": 0.31, "asymmetry": 0.18, "Vzz_axis": "along a", "isotope": "45Sc", "quadrupole_coupling_size_MHz": 1.67, "highest_NQR_line_MHz": 0.356}, "Sc4": {"Vzz_1e21_V_per_m2": 0.95, "asymmetry": 0.89, "Vzz_axis": "along b", "isotope": "45Sc", "quadrupole_coupling_size_MHz": 5.04, "highest_NQR_line_MHz": 0.989}, "Sc5": {"Vzz_1e21_V_per_m2": -0.31, "asymmetry": 0.43, "Vzz_axis": "at 61° to its shortest bond (to Mg)", "isotope": "45Sc", "quadrupole_coupling_size_MHz": 1.67, "highest_NQR_line_MHz": 0.351}, "Mg1": {"Vzz_1e21_V_per_m2": 0.72, "asymmetry": 0.06, "isotope": "25Mg", "quadrupole_coupling_size_MHz": 3.47, "highest_NQR_line_MHz": 1.04}, "Mg2": {"Vzz_1e21_V_per_m2": -0.43, "asymmetry": 0.33, "isotope": "25Mg", "quadrupole_coupling_size_MHz": 2.08, "highest_NQR_line_MHz": 0.613}, "Mg3": {"Vzz_1e21_V_per_m2": 0.15, "asymmetry": 0.44, "isotope": "25Mg", "quadrupole_coupling_size_MHz": 0.743, "highest_NQR_line_MHz": 0.215}, "Mg4": {"Vzz_1e21_V_per_m2": 0.19, "asymmetry": 0.17, "isotope": "25Mg", "quadrupole_coupling_size_MHz": 0.935, "highest_NQR_line_MHz": 0.279}}}, "ground_state": {"method": "r²SCAN", "program": "dft", "energy_above_hull_meV_per_atom": 1, "magnetic_order": "ferrimagnetic", "kind_of_order_is_decided_in_this_method": false}, "notes_on_the_results": {"notes": ["At Sc1, a coarser mesh of k-points changes the gradient by 16%.", "At Sc3, a coarser mesh of k-points changes the gradient by 8%.", "At Mg1, Mg2, Mg3 and Mg4, a coarser mesh of k-points may change the gradient by up to a quarter, or by 0.04 × 10²¹ V/m² where it is small.", "Where the asymmetry is near 1, Vzz's sign and axis say little.", "The remaining notes are on the crystal's structure and ground state.", "The magnetic order is undecided, since the lowest states are too close to rank with confidence. DFT often gives a metal weak moments that the real one lacks, so this one's may not be real."]}, "run_times": {"this_property": ["r²SCAN single point with electric field gradients, 2 runs (24 atoms, spin-polarised): 2.1 min (330 k-points) and 2.4 min (168 k-points) on 16 vCPUs."]}}